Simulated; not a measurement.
{"formula": "Y2Ni3PtGa2", "space_group": "P3m1", "property": "orbital make-up of the electronic states", "method": {"name": "r²SCAN, with Löwdin's projections of the states", "program": "our DFT code", "known_error": "In our tests on 61 crystals, our DFT code and VASP agreed within 0.05 eV on a centre and 1 point on a share nine times in ten, but another choice of orbitals often changes a share by 10 to 60% of itself, and typically moves a centre by 0.1 eV, or by 0.3 for an early metal's d and 0.7 for a metal's p."}, "notes": ["Our DFT code projects the states on free atoms' orbitals, made orthogonal by Löwdin's method, and our own script averages over energy, so counts and shares are approximate.", "A shell's centre is the mean energy of the middle 80% of its filled states, over all its element's atoms, and its marks are the means around their 10% and 90% points. Its count includes its share of the bonds, so a formally empty shell has one too.", "Energies are from the Fermi level, and states are counted down to −12 eV, or −17 for Y 4d, Ga 4s and Ga 4p. A shell may have gaps between its marks, so its centre is a mean and needn't be a level. Weight in a distant band can pull a mark far out, and the centre too.", "Densities of states are of both spins, and are converged to about 5%, except beside narrow peaks and in dips. Those at the Fermi level are averaged over about 0.1 eV, so beside a steep edge they take in its tail.", "The rest of the states lies in shells that aren't named, such as most elements' outer s, or in no orbital, as between the atoms. Most metals' empty p shells aren't projected on, so their neighbours' counts and shares take in part of that weight.", "The d shell of Y is wide enough to take in part of the neighbours' states, so its weight in the filled states and at the Fermi level can be too high.", "These states are calculated without spin–orbit coupling, which would split Pt 5d."], "structure": {"cell": {"a": 4.174, "c": 9.002}, "sites": [["Y", "1a", 0, 0, 0], ["Y", "1b", "1/3", "2/3", 0.4896], ["Ni", "1a", 0, 0, 0.3036], ["Ni", "1a", 0, 0, 0.6751], ["Ni", "1b", "1/3", "2/3", 0.1889], ["Pt", "1b", "1/3", "2/3", 0.8173], ["Ga", "1c", "2/3", "1/3", 0.247], ["Ga", "1c", "2/3", "1/3", 0.7308]], "relaxed_in": "r²SCAN", "starting_structure": "a calculated one from the Open Quantum Materials Database"}, "values": {"filled_shells": {"Y 4d": {"electrons_per_atom": 2.1, "centre_eV": -2.57, "lower_mark_eV": -6.2, "upper_mark_eV": -0.4}, "Ni 3d": {"electrons_per_atom": 8.9, "centre_eV": -1.77, "lower_mark_eV": -3.1, "upper_mark_eV": -0.9}, "Pt 5d": {"electrons_per_atom": 9.0, "centre_eV": -3.8, "lower_mark_eV": -5.2, "upper_mark_eV": -1.8}, "Ga 4s": {"electrons_per_atom": 1.2, "centre_eV": -7.24, "lower_mark_eV": -8.8, "upper_mark_eV": -2.7}, "Ga 4p": {"electrons_per_atom": 2.5, "centre_eV": -3.2, "lower_mark_eV": -5.6, "upper_mark_eV": -0.6}}, "states_at_the_fermi_level_per_eV_per_atom": 0.53, "mean_states_per_eV_per_atom_in_ranges_from_the_fermi_level": {"−1.5 to 0 eV": 1.21, "−0.3 to 0 eV": 0.52, "0 to 0.3 eV": 0.6, "0 to 1.5 eV": 0.54}, "shares_at_the_fermi_level_percent": {"Ni 3d": 29, "Ga 4p": 27, "Y 4d": 24, "Pt 5d": 4, "Ga 4s": 2, "the rest": 15}, "states_at_the_fermi_level_per_eV_per_atom_of_its_element": {"Y 4d": 0.51, "Ni 3d": 0.4, "Pt 5d": 0.18, "Ga 4s": 0.033, "Ga 4p": 0.56}}, "ground_state": {"method": "r²SCAN", "program": "our DFT code", "energy_above_hull_meV_per_atom": 76, "magnetic_order": "none"}, "notes_on_the_results": {"notes": ["Within 1.5 eV of the Fermi level the density of states, per eV and atom and averaged over about 0.1 eV, is highest (2.63) at −1.15 eV. It stays above half of that from −2.48 to −0.98 eV, which reaches beyond those 1.5 eV. Within 1.5 eV of the Fermi level it is lowest (0.35) at +0.60 eV."]}, "run_times": {"this_property": ["Our DFT code, r²SCAN single point with density of states (8 atoms, 400 k-points, 2,592-point k-mesh for the density of states): 50 s on 16 vCPUs (Intel Xeon)."]}}